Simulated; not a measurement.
{"material": "amorphous Ti₀.₇Hf₀.₃O₂ on InSb", "family": "amorphous insulators on silicon, germanium and other cubic channels", "design": {"channel": "InSb", "host": "Ti", "guest": "Hf", "share": 0.3, "nitrogen": 0}, "what": "one periodic stack of amorphous Ti₀.₇Hf₀.₃O₂ and InSb(001), with two interfaces", "formula": "Hf18In48Ti42O132Sb40", "method": "A stack is periodic, with two abrupt interfaces on InSb(001), and has no native oxide, interlayer, hydrogen or fixed charge. Both of the channel's faces end in In. The insulator has just enough extra anions to take the electrons of the faces' cut bonds. The insulator was melted and quenched between the faces by the learned potential PET-MAD, with every mass set to 25 u, under restraints that keep the channel whole, its back bonds free of anions, the anions apart and the film unpolarised. Then r²SCAN relaxed it for up to about eight steps at one k-point, with the channel's inner planes held, and lined up the two sides by the potentials at their atoms. The insulator's edges are medians over 6 cells of the glass alone, which PET-MAD quenched and r²SCAN relaxed. They are from PBE0 with 1/ε∞ of exact exchange, in one snapshot of PET-MAD's zero-point and 300 K vibrations. The channel's edges are HSE06's at r²SCAN's lattice, with the valence edge raised as spin–orbit coupling raises r²SCAN's. The code is our DFT code, but for the channel's lattice and spin–orbit shift and the glass's ε∞, which are VASP's.", "check_against_measurements": {"summary": "This method failed its check, against internal photoemission from one group on 12 channels and photoemission from seven groups on silicon. Between channels, a change in the insulator's conduction edge over the channel's valence edge was 0.68 eV off (root mean square), where 0.5 was allowed and predicting no change gives 0.70. A change of insulator was 0.69 eV off for electrons, against 0.64, and 0.87 for holes, against 0.92. Without silica, both were about twice as far off as predicting no change. Against internal photoemission, the conduction edges of insulators other than silica lay 0.5 eV too low on silicon, on average, and 0.5 eV too high on germanium. Barriers for holes were 0.7 eV too high on average, and Al₂O₃'s and HfO₂'s on silicon 0.9 to 2.3 eV too high. Nine of the alloy channels weren't compared, SiGe among them. The channel's gap, which the barrier for electrons subtracts, is unchecked, as are the density, the permittivity and the bonds.", "properties": {}}, "caveats": ["The potential feels no long-range field, and it sets where the ions near the interface end up, and so the interface's dipole. Melting eight pairs again in r²SCAN moved their mean barriers by up to 0.7 eV, and the standard errors leave that out.", "A stack has a gap if r²SCAN gives it over 0.3 eV at its one k-point. The others are averaged in, and the mean is unsound if they are the majority.", "By our own rule, a cell is partly crystallised if its cations' strongest Bragg peak is over half a perfect crystal's. Glassy ones have 0.15 to 0.4 of it, and some lie between.", "The hybrid's gaps of these glasses can miss those of real films by about 2 eV either way. Silica's is 9.9 eV against a measured 8.9 (Afanas'ev and Stesmans, 2000)."], "caution": "Some of these results are doubtful; see the notes after them.", "this_stack": {"electron_barrier_ev": 1.998, "hole_barrier_ev": 2.901, "r2scan_gap_at_one_k_point_ev": 1.101}, "mean_of_all_stacks": {"electron_barrier_ev": 1.978, "hole_barrier_ev": 2.922, "percent_with_a_gap": 100.0}, "partly_crystallised": false, "strongest_bragg_peak_of_the_cations": 0.171, "mean_atom_of_the_channel_faces": {"bonds_to_insulator_anions": 2.438, "bonds_to_insulator_cations": 0.312, "bonds_along_the_face": 0.0, "share_with_under_four_bonds": 0.0}, "largest_force_left_ev_angstrom": 0.201, "quench_ps": 14.4, "structure_from_learned_potential": {"lattice_angstrom": [[13.113, 0.0, 0.0], [0.0, 13.113, 0.0], [0.0, 0.0, 33.474]], "sites_fractional": [["In", 0.0402, 0.0187, 0.4889], ["In", 0.2319, 0.2488, 0.4846], ["In", 0.9651, 0.4992, 0.506], ["In", 0.2802, 0.7864, 0.4889], ["In", 0.4892, 0.0063, 0.4892], ["In", 0.7688, 0.2647, 0.476], ["In", 0.5425, 0.51, 0.4927], ["In", 0.7199, 0.7561, 0.4886], ["Sb", 0.1067, 0.3916, 0.4463], ["Sb", 0.3713, 0.1326, 0.4377], ["Sb", 0.1321, 0.8744, 0.4381], ["Sb", 0.3876, 0.6272, 0.4472], ["Sb", 0.6288, 0.3826, 0.4341], ["Sb", 0.8916, 0.1196, 0.4402], ["Sb", 0.6152, 0.8857, 0.4373], ["Sb", 0.8738, 0.6336, 0.4463], ["In", 0.0068, 0.2583, 0.3921], ["In", 0.2522, 0.0033, 0.3905], ["In", 0.9988, 0.747, 0.3928], ["In", 0.2508, 0.5032, 0.3964], ["In", 0.4998, 0.2514, 0.3905], ["In", 0.7541, 0.0016, 0.3916], ["In", 0.4977, 0.7468, 0.3916], ["In", 0.7612, 0.511, 0.3916], ["Sb", 0.125, 0.125, 0.3428], ["Sb", 0.375, 0.375, 0.3428], ["Sb", 0.125, 0.625, 0.3428], ["Sb", 0.375, 0.875, 0.3428], ["Sb", 0.625, 0.125, 0.3428], ["Sb", 0.875, 0.375, 0.3428], ["Sb", 0.625, 0.625, 0.3428], ["Sb", 0.875, 0.875, 0.3428], ["In", 0.0, 0.0, 0.2938], ["In", 0.25, 0.25, 0.2938], ["In", 0.0, 0.5, 0.2938], ["In", 0.25, 0.75, 0.2938], ["In", 0.5, 0.0, 0.2938], ["In", 0.75, 0.25, 0.2938], ["In", 0.5, 0.5, 0.2938], ["In", 0.75, 0.75, 0.2938], ["Sb", 0.125, 0.375, 0.2448], ["Sb", 0.375, 0.125, 0.2448], ["Sb", 0.125, 0.875, 0.2448], ["Sb", 0.375, 0.625, 0.2448], ["Sb", 0.625, 0.375, 0.2448], ["Sb", 0.875, 0.125, 0.2448], ["Sb", 0.625, 0.875, 0.2448], ["Sb", 0.875, 0.625, 0.2448], ["In", 0.0, 0.25, 0.1959], ["In", 0.25, 0.0, 0.1959], ["In", 0.0, 0.75, 0.1959], ["In", 0.25, 0.5, 0.1959], ["In", 0.5, 0.25, 0.1959], ["In", 0.75, 0.0, 0.1959], ["In", 0.5, 0.75, 0.1959], ["In", 0.75, 0.5, 0.1959], ["Sb", 0.125, 0.125, 0.1469], ["Sb", 0.375, 0.375, 0.1469], ["Sb", 0.125, 0.625, 0.1469], ["Sb", 0.375, 0.875, 0.1469], ["Sb", 0.625, 0.125, 0.1469], ["Sb", 0.875, 0.375, 0.1469], ["Sb", 0.625, 0.625, 0.1469], ["Sb", 0.875, 0.875, 0.1469], ["In", 0.9974, 0.9988, 0.0964], ["In", 0.2565, 0.2416, 0.0973], ["In", 0.9948, 0.5053, 0.0983], ["In", 0.2523, 0.747, 0.0975], ["In", 0.5028, 0.9982, 0.0966], ["In", 0.7448, 0.2551, 0.0978], ["In", 0.498, 0.5033, 0.0946], ["In", 0.7488, 0.7494, 0.0947], ["Sb", 0.1201, 0.3703, 0.0548], ["Sb", 0.3687, 0.1074, 0.0478], ["Sb", 0.13, 0.8705, 0.0444], ["Sb", 0.3759, 0.6343, 0.045], ["Sb", 0.6266, 0.3774, 0.043], ["Sb", 0.8544, 0.1152, 0.0513], ["Sb", 0.6239, 0.8798, 0.0414], ["Sb", 0.8815, 0.6292, 0.0449], ["In", 0.9838, 0.2474, 0.0115], ["In", 0.2563, 0.9763, 0.9878], ["In", 0.0566, 0.7071, 0.9954], ["In", 0.2508, 0.4842, 0.007], ["In", 0.4775, 0.2524, 0.0022], ["In", 0.7083, 0.0387, 0.9897], ["In", 0.4863, 0.7762, 0.9885], ["In", 0.7914, 0.4717, 0.9978], ["O", 0.9894, 0.4517, 0.9092], ["O", 0.7826, 0.7313, 0.5442], ["O", 0.692, 0.5631, 0.7723], ["Ti", 0.0214, 0.9417, 0.5866], ["O", 0.3683, 0.1407, 0.8411], ["O", 0.212, 0.4691, 0.943], ["O", 0.4458, 0.4757, 0.6102], ["Ti", 0.5739, 0.2111, 0.5535], ["O", 0.2941, 0.111, 0.7258], ["Hf", 0.6387, 0.0209, 0.7427], ["O", 0.9726, 0.4307, 0.6302], ["Ti", 0.6663, 0.6486, 0.8532], ["O", 0.8934, 0.3546, 0.7049], ["O", 0.6521, 0.2305, 0.8161], ["O", 0.0862, 0.263, 0.842], ["Hf", 0.8501, 0.0274, 0.907], ["O", 0.0537, 0.8112, 0.8787], ["O", 0.989, 0.9987, 0.8861], ["O", 0.4658, 0.4226, 0.5333], ["O", 0.2751, 0.3368, 0.5324], ["O", 0.8502, 0.0682, 0.9621], ["Ti", 0.895, 0.3193, 0.647], ["O", 0.402, 0.4655, 0.9115], ["O", 0.6629, 0.7863, 0.658], ["O", 0.5756, 0.927, 0.5313], ["O", 0.7194, 0.986, 0.6951], ["O", 0.5033, 0.8858, 0.6127], ["O", 0.1747, 0.9516, 0.5714], ["O", 0.8244, 0.356, 0.8932], ["Ti", 0.2421, 0.3492, 0.6661], ["Ti", 0.9987, 0.2403, 0.8052], ["O", 0.2983, 0.6623, 0.699], ["Ti", 0.0799, 0.115, 0.6447], ["O", 0.5362, 0.4209, 0.7692], ["Ti", 0.5879, 0.4686, 0.6069], ["Ti", 0.8518, 0.5193, 0.8966], ["O", 0.9925, 0.7014, 0.8106], ["Ti", 0.3734, 0.3665, 0.5658], ["O", 0.6209, 0.8679, 0.764], ["Ti", 0.3646, 0.9966, 0.7103], ["Hf", 0.9021, 0.0328, 0.7778], ["O", 0.7442, 0.0348, 0.7885], ["O", 0.7172, 0.9304, 0.6015], ["O", 0.3354, 0.963, 0.7733], ["Hf", 0.3746, 0.1758, 0.6262], ["O", 0.0606, 0.5083, 0.7072], ["Ti", 0.5945, 0.962, 0.5816], ["O", 0.7232, 0.594, 0.6948], ["Ti", 0.2618, 0.0202, 0.5412], ["O", 0.6648, 0.4698, 0.5568], ["Ti", 0.6662, 0.8613, 0.9016], ["O", 0.7539, 0.1125, 0.8713], ["O", 0.9259, 0.8878, 0.8044], ["O", 0.4273, 0.8579, 0.8434], ["Ti", 0.4206, 0.3682, 0.7294], ["O", 0.6328, 0.9239, 0.8529], ["Ti", 0.6434, 0.0989, 0.8348], ["O", 0.1301, 0.6087, 0.8699], ["O", 0.9771, 0.2167, 0.6485], ["Hf", 0.7787, 0.901, 0.6531], ["O", 0.5683, 0.3371, 0.7085], ["O", 0.0487, 0.239, 0.9526], ["Ti", 0.9396, 0.3214, 0.9263], ["Hf", 0.909, 0.7802, 0.8548], ["Hf", 0.6941, 0.7211, 0.7665], ["O", 0.5141, 0.1983, 0.6506], ["O", 0.55, 0.6597, 0.7324], ["O", 0.052, 0.7779, 0.6891], ["O", 0.0413, 0.5616, 0.9736], ["O", 0.6738, 0.6092, 0.6091], ["O", 0.5387, 0.0342, 0.8009], ["Ti", 0.5211, 0.8024, 0.6539], ["O", 0.7518, 0.5244, 0.8515], ["O", 0.3537, 0.3687, 0.9877], ["O", 0.851, 0.5202, 0.5587], ["O", 0.6878, 0.7164, 0.8966], ["O", 0.5792, 0.1252, 0.9688], ["Ti", 0.4195, 0.7167, 0.7242], ["O", 0.8634, 0.3695, 0.5086], ["O", 0.5974, 0.1017, 0.5833], ["O", 0.8843, 0.346, 0.9756], ["O", 0.36, 0.2971, 0.687], ["O", 0.2439, 0.9208, 0.6919], ["O", 0.8833, 0.6452, 0.6209], ["Hf", 0.3906, 0.8801, 0.907], ["O", 0.8463, 0.7691, 0.6704], ["O", 0.6609, 0.1799, 0.7371], ["Ti", 0.1608, 0.1557, 0.9377], ["O", 0.4891, 0.04, 0.728], ["O", 0.7008, 0.9635, 0.9333], ["O", 0.1383, 0.0023, 0.943], ["O", 0.4053, 0.0259, 0.9191], ["O", 0.9781, 0.9457, 0.5366], ["O", 0.8757, 0.3306, 0.8177], ["O", 0.134, 0.8778, 0.756], ["Ti", 0.8278, 0.2351, 0.8596], ["Ti", 0.9905, 0.422, 0.7359], ["O", 0.6051, 0.3282, 0.6024], ["Ti", 0.9752, 0.7583, 0.64], ["O", 0.4919, 0.6395, 0.9564], ["O", 0.3823, 0.7536, 0.7725], ["O", 0.916, 0.1945, 0.8976], ["O", 0.9192, 0.8964, 0.6251], ["O", 0.4367, 0.241, 0.5744], ["Ti", 0.1205, 0.6424, 0.8091], ["Hf", 0.2551, 0.9589, 0.6303], ["O", 0.2722, 0.8138, 0.6169], ["O", 0.6451, 0.6222, 0.511], ["O", 0.5359, 0.8365, 0.9226], ["O", 0.4607, 0.2406, 0.7642], ["O", 0.3561, 0.5648, 0.8122], ["Ti", 0.7855, 0.2481, 0.7228], ["O", 0.8988, 0.1436, 0.8227], ["O", 0.3582, 0.8591, 0.9667], ["O", 0.9599, 0.9353, 0.7296], ["Ti", 0.2753, 0.4565, 0.8044], ["O", 0.0581, 0.7911, 0.5959], ["O", 0.8661, 0.1498, 0.7365], ["O", 0.4479, 0.4963, 0.7026], ["O", 0.9014, 0.6448, 0.8846], ["Hf", 0.1519, 0.182, 0.7396], ["O", 0.2137, 0.1272, 0.6332], ["O", 0.3432, 0.06, 0.5818], ["O", 0.2408, 0.2667, 0.9122], ["O", 0.5247, 0.6067, 0.8656], ["Ti", 0.9842, 0.5478, 0.6037], ["O", 0.3792, 0.0329, 0.6564], ["O", 0.057, 0.3118, 0.76], ["O", 0.4703, 0.6771, 0.6524], ["O", 0.2387, 0.8682, 0.8966], ["Hf", 0.3809, 0.1143, 0.7842], ["O", 0.1471, 0.2728, 0.6896], ["O", 0.4409, 0.2545, 0.9356], ["O", 0.2214, 0.7441, 0.8237], ["O", 0.915, 0.5, 0.7698], ["Hf", 0.3639, 0.5649, 0.65], ["Ti", 0.1216, 0.9702, 0.8872], ["O", 0.2733, 0.6108, 0.6075], ["O", 0.3392, 0.935, 0.5086], ["O", 0.355, 0.6991, 0.889], ["Ti", 0.779, 0.3798, 0.5547], ["O", 0.0214, 0.0791, 0.5973], ["Hf", 0.4144, 0.6948, 0.8299], ["O", 0.2433, 0.1404, 0.978], ["O", 0.3064, 0.3987, 0.7558], ["O", 0.8328, 0.7493, 0.7475], ["Ti", 0.3352, 0.3591, 0.9338], ["Hf", 0.1426, 0.6317, 0.6961], ["O", 0.287, 0.3656, 0.8431], ["Ti", 0.1716, 0.7412, 0.8883], ["Hf", 0.9745, 0.7917, 0.7581], ["Ti", 0.6118, 0.2904, 0.6579], ["O", 0.1049, 0.6777, 0.7522], ["O", 0.0909, 0.0739, 0.702], ["O", 0.101, 0.9589, 0.6452], ["O", 0.7628, 0.7233, 0.8221], ["O", 0.7295, 0.3607, 0.7562], ["O", 0.2374, 0.4869, 0.6714], ["O", 0.1466, 0.5106, 0.7974], ["O", 0.5379, 0.153, 0.5084], ["O", 0.2903, 0.3152, 0.6158], ["O", 0.1737, 0.9542, 0.8311], ["Ti", 0.5464, 0.8883, 0.8139], ["O", 0.1724, 0.1042, 0.883], ["O", 0.0487, 0.539, 0.5568], ["Ti", 0.1045, 0.5445, 0.926], ["O", 0.6254, 0.4512, 0.6582], ["O", 0.8279, 0.3231, 0.5979], ["O", 0.4475, 0.8426, 0.6992], ["O", 0.7522, 0.2566, 0.668], ["Ti", 0.5941, 0.2876, 0.7681], ["O", 0.5617, 0.1246, 0.877], ["O", 0.5702, 0.7333, 0.8152], ["Hf", 0.6005, 0.5059, 0.7209], ["Ti", 0.4969, 0.1288, 0.9238], ["Ti", 0.2328, 0.8806, 0.7956], ["Ti", 0.737, 0.6091, 0.5583], ["Ti", 0.4429, 0.5973, 0.9109], ["Ti", 0.1956, 0.7201, 0.5912], ["Ti", 0.7525, 0.6657, 0.6533], ["O", 0.1762, 0.1046, 0.5101], ["Hf", 0.2404, 0.2204, 0.8505], ["O", 0.0427, 0.1187, 0.7767], ["O", 0.1488, 0.691, 0.9386], ["O", 0.0756, 0.6332, 0.6375], ["O", 0.8208, 0.8763, 0.8868], ["O", 0.6986, 0.2698, 0.5328], ["O", 0.785, 0.5304, 0.9408], ["Hf", 0.7922, 0.4586, 0.7966], ["O", 0.2411, 0.1936, 0.789], ["O", 0.22, 0.7302, 0.5399], ["Ti", 0.0987, 0.9308, 0.7041]]}, "structure_after_r2scan": {"lattice_angstrom": [[13.113, 0.0, 0.0], [0.0, 13.113, 0.0], [0.0, 0.0, 33.474]], "sites_fractional": [["In", 0.0382, 0.017, 0.4888], ["In", 0.2276, 0.2495, 0.4897], ["In", 0.9595, 0.5037, 0.5061], ["In", 0.2777, 0.7863, 0.4855], ["In", 0.488, 0.9898, 0.4882], ["In", 0.7718, 0.2653, 0.4778], ["In", 0.5363, 0.5131, 0.4912], ["In", 0.713, 0.7588, 0.4904], ["Sb", 0.1055, 0.3914, 0.4486], ["Sb", 0.3719, 0.1361, 0.4424], ["Sb", 0.1306, 0.877, 0.4364], ["Sb", 0.3845, 0.627, 0.446], ["Sb", 0.6298, 0.3809, 0.4358], ["Sb", 0.8915, 0.1208, 0.4411], ["Sb", 0.6154, 0.8818, 0.4353], ["Sb", 0.8689, 0.6381, 0.4473], ["In", 0.0073, 0.2586, 0.3924], ["In", 0.2562, 0.0084, 0.3913], ["In", 0.997, 0.7466, 0.3928], ["In", 0.248, 0.5001, 0.3963], ["In", 0.4991, 0.2504, 0.3915], ["In", 0.7551, 0.0031, 0.3915], ["In", 0.4959, 0.7443, 0.3903], ["In", 0.7603, 0.5104, 0.392], ["Sb", 0.125, 0.125, 0.3428], ["Sb", 0.375, 0.375, 0.3428], ["Sb", 0.125, 0.625, 0.3428], ["Sb", 0.375, 0.875, 0.3428], ["Sb", 0.625, 0.125, 0.3428], ["Sb", 0.875, 0.375, 0.3428], ["Sb", 0.625, 0.625, 0.3428], ["Sb", 0.875, 0.875, 0.3428], ["In", 0.0, 0.0, 0.2938], ["In", 0.25, 0.25, 0.2938], ["In", 0.0, 0.5, 0.2938], ["In", 0.25, 0.75, 0.2938], ["In", 0.5, 0.0, 0.2938], ["In", 0.75, 0.25, 0.2938], ["In", 0.5, 0.5, 0.2938], ["In", 0.75, 0.75, 0.2938], ["Sb", 0.125, 0.375, 0.2448], ["Sb", 0.375, 0.125, 0.2448], ["Sb", 0.125, 0.875, 0.2448], ["Sb", 0.375, 0.625, 0.2448], ["Sb", 0.625, 0.375, 0.2448], ["Sb", 0.875, 0.125, 0.2448], ["Sb", 0.625, 0.875, 0.2448], ["Sb", 0.875, 0.625, 0.2448], ["In", 0.0, 0.25, 0.1959], ["In", 0.25, 0.0, 0.1959], ["In", 0.0, 0.75, 0.1959], ["In", 0.25, 0.5, 0.1959], ["In", 0.5, 0.25, 0.1959], ["In", 0.75, 0.0, 0.1959], ["In", 0.5, 0.75, 0.1959], ["In", 0.75, 0.5, 0.1959], ["Sb", 0.125, 0.125, 0.1469], ["Sb", 0.375, 0.375, 0.1469], ["Sb", 0.125, 0.625, 0.1469], ["Sb", 0.375, 0.875, 0.1469], ["Sb", 0.625, 0.125, 0.1469], ["Sb", 0.875, 0.375, 0.1469], ["Sb", 0.625, 0.625, 0.1469], ["Sb", 0.875, 0.875, 0.1469], ["In", 0.0084, 0.9888, 0.0972], ["In", 0.251, 0.2443, 0.0969], ["In", 0.0042, 0.4948, 0.0969], ["In", 0.2476, 0.7517, 0.098], ["In", 0.5096, 0.9927, 0.0976], ["In", 0.7383, 0.2616, 0.0991], ["In", 0.4983, 0.5032, 0.096], ["In", 0.7518, 0.7484, 0.0943], ["Sb", 0.0988, 0.3402, 0.0507], ["Sb", 0.3807, 0.1148, 0.0505], ["Sb", 0.1438, 0.8814, 0.0426], ["Sb", 0.3558, 0.615, 0.0486], ["Sb", 0.6243, 0.3824, 0.042], ["Sb", 0.8443, 0.1031, 0.0615], ["Sb", 0.6242, 0.8734, 0.0426], ["Sb", 0.8892, 0.6267, 0.0449], ["In", 0.9434, 0.2111, 0.0027], ["In", 0.286, 0.9973, 0.9877], ["In", 0.0648, 0.7101, 0.0002], ["In", 0.2214, 0.4731, 0.0082], ["In", 0.4614, 0.2737, 0.0034], ["In", 0.7113, 0.0443, 0.9952], ["In", 0.4713, 0.7562, 0.0034], ["In", 0.7898, 0.4753, 0.998], ["O", 0.9942, 0.4694, 0.9154], ["O", 0.7675, 0.7365, 0.548], ["O", 0.7129, 0.5767, 0.7737], ["Ti", 0.0143, 0.9406, 0.586], ["O", 0.3662, 0.1406, 0.8457], ["O", 0.2191, 0.4724, 0.9336], ["O", 0.4404, 0.4736, 0.6067], ["Ti", 0.5865, 0.1913, 0.5488], ["O", 0.3037, 0.1242, 0.7294], ["Hf", 0.6464, 0.031, 0.7431], ["O", 0.9794, 0.4395, 0.6327], ["Ti", 0.6829, 0.6633, 0.8557], ["O", 0.9046, 0.3657, 0.7063], ["O", 0.6764, 0.2403, 0.8236], ["O", 0.0907, 0.2776, 0.8447], ["Hf", 0.8582, 0.047, 0.9121], ["O", 0.0545, 0.83, 0.8803], ["O", 0.9987, 0.0119, 0.9018], ["O", 0.4493, 0.4272, 0.5288], ["O", 0.2682, 0.3244, 0.5416], ["O", 0.8499, 0.107, 0.9669], ["Ti", 0.8987, 0.3311, 0.6488], ["O", 0.4254, 0.4756, 0.9174], ["O", 0.6657, 0.7799, 0.6595], ["O", 0.5635, 0.9089, 0.5338], ["O", 0.7235, 0.9896, 0.6956], ["O", 0.497, 0.8737, 0.6167], ["O", 0.1678, 0.9543, 0.5731], ["O", 0.8347, 0.3732, 0.8901], ["Ti", 0.2758, 0.3285, 0.6669], ["Ti", 0.0054, 0.2496, 0.8072], ["O", 0.2965, 0.6492, 0.6942], ["Ti", 0.0698, 0.1142, 0.6446], ["O", 0.5598, 0.4318, 0.7788], ["Ti", 0.583, 0.4703, 0.6099], ["Ti", 0.8614, 0.5345, 0.8988], ["O", 0.9985, 0.7124, 0.8129], ["Ti", 0.3822, 0.3589, 0.5655], ["O", 0.6279, 0.8802, 0.7662], ["Ti", 0.3652, 0.0097, 0.7121], ["Hf", 0.9081, 0.0421, 0.7793], ["O", 0.7547, 0.0399, 0.787], ["O", 0.7076, 0.9331, 0.6025], ["O", 0.3356, 0.972, 0.7769], ["Hf", 0.4305, 0.1531, 0.6179], ["O", 0.0885, 0.513, 0.7092], ["Ti", 0.581, 0.9466, 0.5835], ["O", 0.7468, 0.5779, 0.6929], ["Ti", 0.258, 0.0144, 0.5409], ["O", 0.6558, 0.4674, 0.5585], ["Ti", 0.684, 0.8778, 0.9035], ["O", 0.7573, 0.1153, 0.8737], ["O", 0.9361, 0.8993, 0.8059], ["O", 0.4389, 0.861, 0.8433], ["Ti", 0.4349, 0.3935, 0.7437], ["O", 0.6458, 0.9427, 0.8533], ["Ti", 0.6442, 0.1042, 0.8411], ["O", 0.1388, 0.62, 0.8738], ["O", 0.9759, 0.2248, 0.6496], ["Hf", 0.7725, 0.8993, 0.6532], ["O", 0.5755, 0.3513, 0.717], ["O", 0.0423, 0.2423, 0.9523], ["Ti", 0.9381, 0.3311, 0.9259], ["Hf", 0.9102, 0.7949, 0.8551], ["Hf", 0.7022, 0.736, 0.7681], ["O", 0.5325, 0.1956, 0.6598], ["O", 0.5821, 0.6695, 0.7309], ["O", 0.0492, 0.7851, 0.6928], ["O", 0.0939, 0.5584, 0.9837], ["O", 0.6749, 0.6065, 0.611], ["O", 0.544, 0.0455, 0.8029], ["Ti", 0.5221, 0.7835, 0.6562], ["O", 0.7674, 0.5406, 0.852], ["O", 0.3412, 0.379, 0.985], ["O", 0.8413, 0.5254, 0.5576], ["O", 0.7028, 0.7355, 0.899], ["O", 0.5821, 0.1191, 0.9704], ["Ti", 0.4347, 0.679, 0.7246], ["O", 0.862, 0.3717, 0.5104], ["O", 0.5629, 0.09, 0.5886], ["O", 0.874, 0.3462, 0.9738], ["O", 0.3752, 0.3234, 0.7035], ["O", 0.2462, 0.9352, 0.6937], ["O", 0.8875, 0.6486, 0.6219], ["Hf", 0.3998, 0.8773, 0.9132], ["O", 0.8471, 0.7705, 0.6726], ["O", 0.671, 0.1914, 0.7416], ["Ti", 0.1621, 0.1651, 0.9428], ["O", 0.4943, 0.0356, 0.7286], ["O", 0.7348, 0.9616, 0.9419], ["O", 0.1633, 0.0093, 0.9463], ["O", 0.3951, 0.029, 0.9319], ["O", 0.9743, 0.9423, 0.5359], ["O", 0.8839, 0.3388, 0.8173], ["O", 0.1353, 0.8877, 0.758], ["Ti", 0.8225, 0.2457, 0.8566], ["Ti", 0.0071, 0.4292, 0.7355], ["O", 0.6, 0.3317, 0.6092], ["Ti", 0.9722, 0.7631, 0.6427], ["O", 0.5165, 0.6515, 0.9596], ["O", 0.4014, 0.7081, 0.7739], ["O", 0.9061, 0.2061, 0.8989], ["O", 0.9124, 0.8947, 0.6252], ["O", 0.4558, 0.235, 0.5613], ["Ti", 0.1273, 0.6544, 0.8105], ["Hf", 0.2511, 0.9706, 0.6314], ["O", 0.2677, 0.8224, 0.6197], ["O", 0.6359, 0.6247, 0.512], ["O", 0.5519, 0.8706, 0.9186], ["O", 0.4768, 0.2494, 0.7754], ["O", 0.3563, 0.5737, 0.8359], ["Ti", 0.7949, 0.2617, 0.726], ["O", 0.903, 0.153, 0.8251], ["O", 0.3701, 0.8504, 0.9707], ["O", 0.9639, 0.9467, 0.7312], ["Ti", 0.2808, 0.4689, 0.8222], ["O", 0.0535, 0.7931, 0.5968], ["O", 0.8771, 0.1643, 0.7391], ["O", 0.4594, 0.5249, 0.7197], ["O", 0.9086, 0.6611, 0.8881], ["Hf", 0.1597, 0.192, 0.7419], ["O", 0.1969, 0.1235, 0.63], ["O", 0.3447, 0.0484, 0.5811], ["O", 0.246, 0.2634, 0.9176], ["O", 0.5464, 0.6161, 0.8686], ["Ti", 0.9931, 0.5557, 0.6061], ["O", 0.3802, 0.0424, 0.6571], ["O", 0.0666, 0.3201, 0.7619], ["O", 0.4781, 0.6557, 0.651], ["O", 0.2461, 0.8733, 0.898], ["Hf", 0.3853, 0.1243, 0.789], ["O", 0.1659, 0.2769, 0.6923], ["O", 0.4444, 0.2589, 0.9393], ["O", 0.2215, 0.76, 0.8252], ["O", 0.9351, 0.5081, 0.77], ["Hf", 0.35, 0.5692, 0.6413], ["Ti", 0.1299, 0.9804, 0.8921], ["O", 0.2636, 0.6201, 0.6009], ["O", 0.3349, 0.9308, 0.5078], ["O", 0.3839, 0.7155, 0.8957], ["Ti", 0.7764, 0.3868, 0.5563], ["O", 0.0047, 0.0751, 0.5987], ["Hf", 0.4363, 0.702, 0.8343], ["O", 0.2267, 0.1582, 0.988], ["O", 0.3305, 0.4182, 0.776], ["O", 0.8403, 0.7612, 0.7491], ["Ti", 0.3351, 0.3737, 0.9299], ["Hf", 0.1436, 0.6491, 0.6984], ["O", 0.2969, 0.3711, 0.8601], ["Ti", 0.1657, 0.7567, 0.8904], ["Hf", 0.9823, 0.8024, 0.7597], ["Ti", 0.6141, 0.3028, 0.6647], ["O", 0.1125, 0.6874, 0.7552], ["O", 0.0952, 0.0842, 0.704], ["O", 0.0945, 0.9588, 0.648], ["O", 0.7757, 0.7399, 0.8242], ["O", 0.7435, 0.3747, 0.759], ["O", 0.2559, 0.4597, 0.6581], ["O", 0.1566, 0.521, 0.8048], ["O", 0.5767, 0.1214, 0.5058], ["O", 0.3453, 0.2809, 0.621], ["O", 0.1693, 0.9696, 0.8343], ["Ti", 0.5569, 0.9019, 0.8158], ["O", 0.1687, 0.1145, 0.8857], ["O", 0.0433, 0.5451, 0.5571], ["Ti", 0.1133, 0.5548, 0.9262], ["O", 0.6103, 0.4609, 0.6628], ["O", 0.8238, 0.3393, 0.6014], ["O", 0.4508, 0.812, 0.7011], ["O", 0.7555, 0.2734, 0.6721], ["Ti", 0.6082, 0.297, 0.775], ["O", 0.5586, 0.1256, 0.8811], ["O", 0.5869, 0.7425, 0.8173], ["Hf", 0.6219, 0.5135, 0.7258], ["Ti", 0.4944, 0.1301, 0.9296], ["Ti", 0.2282, 0.8956, 0.799], ["Ti", 0.7267, 0.6107, 0.5584], ["Ti", 0.4658, 0.6068, 0.915], ["Ti", 0.1919, 0.7379, 0.5895], ["Ti", 0.7598, 0.6614, 0.6535], ["O", 0.1726, 0.1016, 0.5112], ["Hf", 0.2412, 0.2251, 0.8549], ["O", 0.0504, 0.1286, 0.7799], ["O", 0.1334, 0.7052, 0.9404], ["O", 0.0766, 0.6403, 0.641], ["O", 0.8301, 0.9014, 0.8835], ["O", 0.7044, 0.2654, 0.5364], ["O", 0.7895, 0.542, 0.9421], ["Hf", 0.8109, 0.473, 0.7977], ["O", 0.2489, 0.2083, 0.7922], ["O", 0.2133, 0.7505, 0.5384], ["Ti", 0.0985, 0.9438, 0.7054]]}, "definitions": "The barrier for holes is the channel's valence edge less the insulator's, and that for electrons is the insulator's conduction edge less the channel's. By our own rule, the glass's valence edge passes over one filled level for every 20 anions, which in oxides usually puts it 0.2 to 0.7 eV under the highest, and with nitrogen can put it further. Its conduction edge passes over up to as many empty levels that are spread over fewer than ten atoms.", "notes_on_the_results": {"caveats": ["The channel has next to no gap in this calculation, and any that the real one has would lower the barrier for electrons."]}, "run_times": ["r²SCAN and HSE06 on the channel's crystal in our DFT code (8 atoms): 59 s on 16 vCPUs (AMD EPYC).", "melt, quench and vibrations of the glass with PET-MAD, 6 runs (102 atoms): 1,561 to 2,541 s each on 4 vCPUs (AMD EPYC).", "r²SCAN relaxation of the glass in our DFT code, 6 runs (102 atoms): 176 to 588 s each on 16 vCPUs (AMD EPYC).", "levels of the glass in our DFT code, once with HSE06 and twice with dielectric-dependent PBE0, 6 runs (102 atoms): 340 to 670 s each on 16 vCPUs (AMD EPYC).", "melt and quench of the insulator on the channel with PET-MAD, 10 runs (280 atoms): 1,300 to 1,727 s each on 16 vCPUs (AMD EPYC, Intel Xeon).", "r²SCAN relaxation of the stack in our DFT code, 10 runs (280 atoms): 695 to 1,142 s each on 16 vCPUs (AMD EPYC, Intel Xeon)."]}